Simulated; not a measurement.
{"reaction": "Zr(NMe2)(OiPr)3 → Zr(NMe2)(OiPr)2 + OiPr", "what": "Loss of OiPr from (dimethylamido)triisopropoxozirconium as a radical, in the gas", "ligands": {"NMe2": "dimethylamido", "OiPr": "isopropoxo"}, "about": "Each species is calculated as one uncharged molecule in vacuum, in its lowest form found, whatever its form in a real solid, liquid or vapour. Molecules are chosen to fill series, and some have never been made.", "series": ["Loss of OiPr from M(NMe2)(OiPr)3 as a radical, in the gas", "Loss of X from Zr(NMe2)X3 as a radical, in the gas", "Loss of OiPr from Zr(OiPr)3Z as a radical, in the gas", "Loss of OiPr from Zr(OiPr)ₙ(NMe2)₄₋ₙ as a radical, in the gas"], "method": {"program": "The DFT code, in Gaussian basis sets, with all electrons and scalar relativity (X2C).", "structures": "Shapes, conformers and spins were searched with the learned potential OrbMol-v2. The lowest few of each spin were then relaxed in PBE0-D3(BJ), which also gave the harmonic vibrations. That used x2c-TZVPPall on C and H, and the energies' basis on other atoms.", "energies": "Single points on those structures, each with a search for lower electronic states, in x2c-TZVPPall (quadruple zeta from K on) with added diffuse functions, and with no counterpoise correction. Open shells are unrestricted, and so is a singlet where that lowers it. Each species has the spin that is lowest in ωB97M-V, which is the main method. ωB97M(2) is a double hybrid. Its second-order term can fail badly for a partly filled d shell, above all in the first row.", "CCSD(T)": "On restricted Hartree–Fock orbitals, in x2c-TZVPPall, plus MP2's change on going to x2c-QZVPPall with added diffuse functions. Hf to Hg instead have cc-pwCVTZ-PP and cc-pwCVQZ-PP, with core potentials. The valence is correlated, with any shells just under it, and the rest is frozen. It isn't extrapolated to a complete basis.", "thermal_terms": "An ideal gas at 1 bar, of rigid rotors with PBE0-D3(BJ)'s unscaled harmonic vibrations. The entropy of modes under about 100 cm⁻¹ is damped by Grimme's formula. Only one conformer counts, so entropies and free energies of floppy molecules are rough. All the methods share these terms, and the spin–orbit shift.", "charges_and_bond_orders": "Intrinsic charges and spin populations come from the DFT code's own form of intrinsic atomic orbitals, and bond orders are Wiberg–Mayer indices in similar orbitals.", "spin_orbit_coupling": "Its shift is that of self-consistent two-component PBE0, in a triple-zeta basis with spin–orbit core potentials on heavy atoms. A light degenerate radical has its first-order lowering instead, and a free F, Cl or Br atom has its hydride's shift plus that lowering (an atom's from the DFT code's built-in PBE atom)."}, "check_against_measurements": "This reaction counts as unchecked, as the check had too few cases like it. On 30 measured transition metals' bond enthalpies (nearly all to F, Cl or methyl, and none of them to Zr or Hf), ωB97M-V is off by a mean of 18 kJ/mol (4.8%), and passes the marks that were set beforehand.", "check_of_the_search": "Of 139 random reactions that were searched again, with 2.5 times the effort and other random starts, 0 of 263 species and 2 of 32 saddles came out over 4 kJ/mol lower. The largest fall in a barrier was 41 kJ/mol (13%). The reaction enthalpies moved by a mean of 0.1 kJ/mol (0.04%). That leaves out 1 whose repeat hadn't ended.", "products_less_reactants": {"enthalpy_at_298_K_kJ_per_mol": {"ωB97M-V": 479.1, "PBE0-D3(BJ)": 461.2, "r²SCAN-D4": 454.7, "ωB97M(2)": 480.4, "CCSD(T)": 484.7}, "agreement": "The 5 values agree on its sign. They span 30 kJ/mol, or 6% of ωB97M-V's.", "its_parts_kJ_per_mol": {"ωB97M-V electronic energy": 488.4, "spin–orbit shift": -0.1, "PBE0-D3(BJ) zero-point energy": -8.9, "heating to 298 K": -0.4}, "PBE0-D3(BJ)_entropy_at_298_K_J_per_mol_K": 192, "ωB97M-V_Gibbs_energy_at_1_bar_kJ_per_mol": {"298 K": 422, "500 K": 380, "700 K": 338}, "D3(BJ)_dispersion's_part_of_PBE0's_value_kJ_per_mol": 21.2}, "the_broken_bond_in_PBE0-D3(BJ)": {"ligand": "OiPr", "distances_Å": {"Zr–O": 1.939}, "bond_order": 0.94, "relaxed_force_constant_N_per_m": 320, "ligand's_intrinsic_charge_e": -0.41, "ligand's_Bader_charge_e": -0.66, "electronic_energy_to_part_the_unrelaxed_fragments_kJ_per_mol": 506, "their_relaxation_afterwards_kJ_per_mol": {"the rest": -31, "the ligand": -5}}, "ceilings_on_the_rate": {"method": "A rough ceiling, as no path was searched: the equilibrium constant, times the rate at which the two products would rejoin if every collision of hard spheres 5 Å across did so, and at most kT/h. A barrier to rejoining, a change of spin or the need to line up makes the real rate lower, perhaps by powers of ten. It's the forward rate alone, in the high-pressure limit, so a small molecule at a reactor's pressure can be far slower, and a surface far faster. The rates aren't checked against measurements, and an error of 10 kJ/mol changes one 8-fold at 300 °C. The methods share their entropies, whose error can be tenfold too, and isn't in the spread.", "200 °C": {"log10_of_the_rate_per_s": {"ωB97M-V": -32.8, "PBE0-D3(BJ)": -30.8, "r²SCAN-D4": -30.1, "ωB97M(2)": -33.0, "CCSD(T)": -33.4}, "spread_across_methods_in_powers_of_ten": 3.3, "in_ωB97M-V": {"set_by": "the products' parting", "ΔH_kJ_per_mol": 477, "log10_of_the_prefactor_of_exp(−ΔH/RT)_per_s": 19.9}}, "300 °C": {"log10_of_the_rate_per_s": {"ωB97M-V": -23.5, "PBE0-D3(BJ)": -21.9, "r²SCAN-D4": -21.3, "ωB97M(2)": -23.6, "CCSD(T)": -24.0}, "spread_across_methods_in_powers_of_ten": 2.7, "in_ωB97M-V": {"set_by": "the products' parting", "ΔH_kJ_per_mol": 476, "log10_of_the_prefactor_of_exp(−ΔH/RT)_per_s": 19.9}}, "400 °C": {"log10_of_the_rate_per_s": {"ωB97M-V": -17.0, "PBE0-D3(BJ)": -15.6, "r²SCAN-D4": -15.1, "ωB97M(2)": -17.1, "CCSD(T)": -17.4}, "spread_across_methods_in_powers_of_ten": 2.3, "in_ωB97M-V": {"set_by": "the products' parting", "ΔH_kJ_per_mol": 475, "log10_of_the_prefactor_of_exp(−ΔH/RT)_per_s": 19.9}}}, "species": [{"species": "Zr(NMe2)(OiPr)3", "name": "(dimethylamido)triisopropoxozirconium", "formula": "C11H27NO3Zr", "spin": "singlet", "starts_relaxed": {"by the learned potential": 48, "by DFT, until clearly higher": 2}, "in_PBE0-D3(BJ)": {"bonds_to_the_centre": [{"ligand": "NMe2", "count": 1, "distances_Å": {"Zr–N": 2.043}, "bond_order": 0.94, "relaxed_force_constant_N_per_m": 290, "ligand's_intrinsic_charge_e": -0.35}, {"ligand": "OiPr", "count": 3, "distances_Å": {"Zr–O": 1.939}, "bond_order": 0.94, "relaxed_force_constant_N_per_m": 320, "ligand's_intrinsic_charge_e": -0.41}], "angles_degrees": {"N–Zr–O": [108, 109], "O–Zr–O": [108, 115]}, "centre's_charge_e": {"intrinsic": 1.54, "Bader": 2.57}, "dipole_moment_D": 0.54, "highest_filled_level_eV": -5.97, "orbital_gap_eV": 5.7, "zero_point_energy_kJ_per_mol": 983.2, "entropy_at_298_K_J_per_mol_K": 702, "strongest_harmonic_infrared_bands_[cm⁻¹,km/mol]": [[1038, 364], [1181, 298], [1196, 658], [2997, 264], [3127, 252]], "atoms_Å": "Zr 0.000 0.000 0.000; C -0.567 -2.846 1.043; N -1.068 -1.715 0.305; C -2.374 -1.956 -0.253; H -1.234 -3.116 1.876; H -0.465 -3.738 0.407; H 0.416 -2.628 1.469; H -2.735 -1.075 -0.791; H -3.113 -2.190 0.527; H -2.368 -2.799 -0.960; C 2.290 -2.154 -2.255; C 1.504 -0.940 -2.717; C 0.326 -1.329 -3.591; O 1.058 -0.213 -1.610; H 3.118 -1.850 -1.613; H 1.639 -2.823 -1.686; H 2.695 -2.708 -3.105; H 2.173 -0.290 -3.298; H -0.232 -0.441 -3.895; H -0.349 -1.985 -3.034; H 0.656 -1.855 -4.489; C -0.791 3.791 -0.391; C -1.746 2.668 -0.751; C -1.985 2.584 -2.247; O -1.252 1.448 -0.280; H 0.171 3.640 -0.888; H -1.189 4.759 -0.701; H -0.621 3.817 0.687; H -2.707 2.853 -0.251; H -2.673 1.769 -2.478; H -1.042 2.395 -2.765; H -2.411 3.514 -2.629; C 2.553 2.139 2.009; C 2.329 0.651 2.212; C 3.537 -0.167 1.795; O 1.203 0.234 1.496; H 2.765 2.346 0.957; H 1.664 2.701 2.299; H 3.396 2.493 2.606; H 2.132 0.470 3.277; H 3.348 -1.231 1.949; H 4.420 0.114 2.373; H 3.750 -0.005 0.736"}}, {"species": "Zr(NMe2)(OiPr)2", "name": "(dimethylamido)diisopropoxozirconium", "formula": "C8H20NO2Zr", "spin": "doublet", "⟨S²⟩_in_ωB97M-V": 0.752, "starts_relaxed": {"by the learned potential": 40, "by DFT, until clearly higher": 2}, "in_PBE0-D3(BJ)": {"bonds_to_the_centre": [{"ligand": "NMe2", "count": 1, "distances_Å": {"Zr–N": 2.034}, "bond_order": 1.01, "relaxed_force_constant_N_per_m": 290, "ligand's_intrinsic_charge_e": -0.32}, {"ligand": "OiPr", "count": 2, "distances_Å": {"Zr–O": 1.927}, "bond_order": 1.0, "relaxed_force_constant_N_per_m": 358, "ligand's_intrinsic_charge_e": -0.38}], "angles_degrees": {"N–Zr–O": [116], "O–Zr–O": [128]}, "centre's_charge_e": {"intrinsic": 1.09, "Bader": 1.96}, "centre's_intrinsic_spin_population": 1.06, "dipole_moment_D": 0.51, "highest_filled_level_eV": -4.13, "orbital_gap_eV": 3.11, "zero_point_energy_kJ_per_mol": 726.3, "entropy_at_298_K_J_per_mol_K": 594, "strongest_harmonic_infrared_bands_[cm⁻¹,km/mol]": [[1046, 237], [1180, 183], [1197, 329], [1223, 222], [2975, 237]], "atoms_Å": "Zr 0.000 0.000 0.000; C -2.932 0.702 -0.639; N -2.020 0.009 0.239; C -2.711 -0.688 1.297; H -2.389 1.218 -1.435; H -3.640 0.009 -1.114; H -3.522 1.454 -0.096; H -3.411 -1.435 0.898; H -3.292 0.004 1.924; H -2.004 -1.210 1.946; C 0.284 2.056 -3.608; C 1.317 1.561 -2.613; C 2.281 0.570 -3.239; O 0.671 0.976 -1.520; H -0.397 2.762 -3.131; H -0.301 1.217 -3.991; H 0.764 2.557 -4.452; H 1.890 2.422 -2.245; H 2.819 1.023 -4.073; H 3.010 0.228 -2.502; H 1.734 -0.300 -3.610; C 2.796 -2.602 1.183; C 1.859 -1.804 2.070; C 1.054 -2.696 2.996; O 0.992 -1.038 1.285; H 2.224 -3.295 0.561; H 3.361 -1.938 0.526; H 3.504 -3.178 1.782; H 2.457 -1.115 2.680; H 1.711 -3.272 3.651; H 0.449 -3.394 2.412; H 0.387 -2.097 3.617"}}, {"species": "OiPr", "name": "isopropoxyl radical", "formula": "C3H7O", "smiles": "CC(C)[O]", "spin": "doublet", "⟨S²⟩_in_ωB97M-V": 0.754}], "run_times": ["search over shapes, conformers and spins, with the learned potential OrbMol-v2, 3 runs (11 to 43 atoms): 14 to 447 s each on 4 vCPUs (AMD EPYC).", "PBE0-D3(BJ) relaxations and vibrations, in the DFT code, 2 runs (32 to 43 atoms): 767 to 1,220 s each on 16 vCPUs (AMD EPYC).", "single points in four functionals, with PBE0's charges and bond orders, in the DFT code, 2 runs (32 to 43 atoms): 330 to 449 s each on 16 vCPUs (AMD EPYC).", "PBE0-D3(BJ) relaxations and vibrations, in the DFT code (11 atoms): 35 s on 4 vCPUs (AMD EPYC).", "single points in four functionals, with PBE0's charges and bond orders, in the DFT code (11 atoms): 49 s on 4 vCPUs (AMD EPYC).", "PBE0 single points without and with spin–orbit coupling, in the DFT code, 2 runs (32 to 43 atoms): 47 to 163 s each on 16 vCPUs (AMD EPYC).", "CCSD(T) in a triple-zeta basis, and MP2 in a quadruple-zeta one, in the DFT code, 2 runs (32 to 43 atoms): 186 to 401 s each on one H200.", "PBE0 single points without and with spin–orbit coupling, in the DFT code (11 atoms): 33 s on 4 vCPUs (AMD EPYC).", "CCSD(T) in a triple-zeta basis, and MP2 in a quadruple-zeta one, in the DFT code (11 atoms): 95 s on 8 vCPUs (AMD EPYC).", "PBE0-D3(BJ) single points of the two unrelaxed fragments, in the DFT code (32 atoms): 30 s on 16 vCPUs (AMD EPYC)."]}